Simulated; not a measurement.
{"material": "monolayer InSe on RhTe₂", "family": "contacts to monolayer semiconductors", "design": {"channel": "InSe", "contact": "RhTe2", "face": null}, "system": "monolayer InSe on RhTe₂", "channel": "InSe", "contact": "RhTe₂", "contact_structure": "1T", "contact_face": "(0001)", "method": "One unstrained sheet on a slab of the contact, relaxed in r²SCAN+rVV10 by our DFT code, with 0.1 eV of Gaussian smearing, from a structure that the learned potential PET-MAD had chosen and relaxed. The free sheet's HSE06 band edges, with spin–orbit shifts from r²SCAN in VASP, are placed by the electrostatic potential at the sheet's innermost atoms. The values are the cells' weighted mean.", "check_against_measurements": {"summary": "Against published spectra of 18 monolayers on clean conductors (such as those of Bruix et al.), hole barriers were 0.20 eV off (root mean square, and 0.64 at worst), and the change from one channel to another 0.13 eV off, while three monolayer transistors' electron barriers (Xing et al. and Liu et al.) were 0.16 to 0.63 eV under the calculated ones. The change from one contact to another is much less sure: in those spectra it was 0.23 eV off, no better than predicting no change (0.20), and in devices, mostly of thicker flakes that were calculated as one sheet, it was 0.34 eV off against 0.42, a gain that rests on one laboratory's series, with only 5 of 14 large calculated changes measured at half their size or more. One more measured contact gave no result, as its relaxation didn't settle. A later comparison, with one spectrum each of MoSSe, WSSe, PtTe₂, phosphorene, arsenene and PbI₂ (such as that of Sakano et al.), was worse: their hole barriers were 0.38 eV off (0.73 for phosphorene), and a change of channel 0.41 eV, against 0.73 for predicting none. Beyond those, only the dichalcogenides of Mo and W, PtSe₂, InSe and GaSe were compared. The other properties, the metallic compounds and most of the other contacts weren't.", "properties": {"electron barrier": {"bar": "missed, with an error of 0.23 eV in a change of contact in spectra, against 0.20 for predicting no change, though it met the bar in devices and, over all the spectra, for a change of channel", "least_change_taken_as_resolved": "0.45 eV"}, "hole barrier": {"bar": "missed, with an error of 0.23 eV in a change of contact in spectra, against 0.20 for predicting no change, though it met the bar in devices and, over all the spectra, for a change of channel", "least_change_taken_as_resolved": "0.45 eV"}}, "failed": {"a barrier's change between two contacts, against spectra": "an error in a change of 0.23 eV, against a bar of 0.40 and 0.20 for predicting no change, though it beat that against devices"}}, "limits": "This is an ideal, clean and static contact to an undoped sheet, unlike a metal that is evaporated straight onto one. The free sheet's edges are moved rigidly, which leaves out the contact's screening of the gap and the mixing of their states. Barriers read from transistors can be far lower. Only pure Fe, Co and Ni have spin, and no charge density wave is looked for, though a contact's free top layer can relax into one. The sheet can shift one thin slab's work function by up to about 0.3 eV.", "definitions": "The electron barrier is the sheet's conduction edge less the Fermi level, and the hole barrier the Fermi level less its valence edge. The spacing is between the two facing planes of atoms. The work of separation parts the two without letting either relax.", "free_sheet": {"structure": "GaSe type", "lattice_A": [4.007, 4.007], "ionisation_energy_eV": 6.473, "electron_affinity_eV": 4.061}, "values": {"electron_barrier_eV": 0.839, "hole_barrier_eV": 1.573, "work_function_of_slab_underside_eV": 5.156, "vacuum_level_change_on_adding_sheet_eV": -0.244, "rigid_work_of_separation_J_per_m2": 0.304, "spacing_between_outer_planes_A": 3.254}, "cells": [{"contact_thickness": "2 layers", "contact_strains": [0.0221, 0.0221], "area_A2": 13.91, "weight": 0.449, "values": {"electron_barrier_eV": 0.74, "hole_barrier_eV": 1.672, "work_function_of_slab_underside_eV": 5.131, "vacuum_level_change_on_adding_sheet_eV": -0.32, "rigid_work_of_separation_J_per_m2": 0.369, "spacing_between_outer_planes_A": 3.0}, "largest_force_eV_per_A": 0.022, "structure_from_learned_potential": {"cell_A": [[4.007, 0.0, 0.0], [-2.004, 3.47, 0.0], [0.0, 0.0, 30.345]], "symbols": ["In", "In", "Se", "Se", "Te", "Rh", "Te", "Te", "Rh", "Te"], "positions_A": [[0.059, 0.058, 22.059], [0.059, 0.05, 19.257], [0.059, 2.371, 23.345], [0.059, 2.365, 17.97], [0.06, 0.041, 14.969], [2.064, 1.194, 13.666], [0.066, 2.356, 12.351], [0.0, 0.0, 9.634], [2.004, 1.157, 8.334], [0.0, 2.314, 7.0]]}, "structure_after_dft": {"cell_A": [[4.007, 0.0, 0.0], [-2.004, 3.47, 0.0], [0.0, 0.0, 30.345]], "symbols": ["In", "In", "Se", "Se", "Te", "Rh", "Te", "Te", "Rh", "Te"], "positions_A": [[0.057, 0.049, 21.989], [0.054, 0.046, 19.205], [0.057, 2.362, 23.262], [0.054, 2.359, 17.926], [0.03, 0.024, 14.926], [2.032, 1.18, 13.674], [0.029, 2.337, 12.319], [0.0, 0.0, 9.735], [2.004, 1.157, 8.42], [0.0, 2.314, 7.114]]}}, {"contact_thickness": "2 layers", "contact_strains": [-0.018, -0.018], "area_A2": 166.87, "weight": 0.551, "values": {"electron_barrier_eV": 0.92, "hole_barrier_eV": 1.492, "work_function_of_slab_underside_eV": 5.177, "vacuum_level_change_on_adding_sheet_eV": -0.182, "rigid_work_of_separation_J_per_m2": 0.25, "spacing_between_outer_planes_A": 3.461}, "largest_force_eV_per_A": 0.005, "structure_from_learned_potential": {"cell_A": [[0.0, 13.881, 0.0], [-12.021, -6.941, 0.0], [0.0, 0.0, 31.207]], "symbols": ["In", "In", "Se", "Se", "In", "In", "Se", "Se", "In", "In", "Se", "Se", "In", "In", "Se", "Se", "In", "In", "Se", "Se", "In", "In", "Se", "Se", "In", "In", "Se", "Se", "In", "In", "Se", "Se", "In", "In", "Se", "Se", "In", "In", "Se", "Se", "In", "In", "Se", "Se", "In", "In", "Se", "Se", "Te", "Te", "Te", "Te", "Te", "Te", "Te", "Te", "Te", "Te", "Te", "Te", "Te", "Rh", "Rh", "Rh", "Rh", "Rh", "Rh", "Rh", "Rh", "Rh", "Rh", "Rh", "Rh", "Rh", "Te", "Te", "Te", "Te", "Te", "Te", "Te", "Te", "Te", "Te", "Te", "Te", "Te", "Te", "Te", "Te", "Te", "Te", "Te", "Te", "Te", "Te", "Te", "Te", "Te", "Te", "Rh", "Rh", "Rh", "Rh", "Rh", "Rh", "Rh", "Rh", "Rh", "Rh", "Rh", "Rh", "Rh", "Te", "Te", "Te", "Te", "Te", "Te", "Te", "Te", "Te", "Te", "Te", "Te", "Te"], "positions_A": [[-21.805, 3.553, 22.919], [-21.787, 3.53, 20.121], [-21.811, 5.872, 24.199], [-21.78, 5.857, 18.869], [-17.79, 3.567, 22.896], [-17.776, 3.56, 20.093], [-17.781, 5.875, 24.197], [-17.773, 5.904, 18.848], [-19.796, 7.038, 22.939], [-19.784, 7.033, 20.148], [-19.802, 9.365, 24.2], [-19.821, 9.358, 18.88], [-21.82, 10.519, 22.931], [-21.839, 10.509, 20.136], [-21.806, 12.838, 24.203], [-21.827, 12.81, 18.821], [-15.78, 7.048, 22.918], [-15.771, 7.062, 20.118], [-15.792, 9.362, 24.202], [-15.797, 9.374, 18.821], [-17.794, 10.521, 22.915], [-17.794, 10.533, 20.117], [-17.794, 12.842, 24.182], [-17.817, 12.825, 18.79], [-19.807, 13.984, 22.898], [-19.809, 13.972, 20.094], [-19.788, 16.293, 24.194], [-19.782, 16.289, 18.807], [-11.792, 7.043, 22.91], [-11.795, 7.036, 20.106], [-11.792, 9.351, 24.207], [-11.772, 9.341, 18.807], [-13.787, 10.506, 22.904], [-13.775, 10.504, 20.1], [-13.809, 12.821, 24.185], [-13.781, 12.8, 18.794], [-15.795, 13.98, 22.869], [-15.795, 13.974, 20.06], [-15.791, 16.283, 24.177], [-15.784, 16.293, 18.779], [-11.795, 13.971, 22.914], [-11.796, 13.95, 20.116], [-11.802, 16.287, 24.198], [-11.797, 16.264, 18.834], [-13.793, 17.454, 22.898], [-13.802, 17.448, 20.094], [-13.785, 19.758, 24.203], [-13.792, 19.77, 18.807], [0.017, 0.011, 15.55], [-0.932, 3.754, 15.528], [-3.688, 1.024, 15.502], [-6.516, -1.632, 15.457], [-9.286, -4.263, 15.509], [-1.843, 7.524, 15.508], [-4.577, 4.787, 15.508], [-7.361, 2.121, 15.428], [-10.193, -0.491, 15.439], [-2.783, 11.215, 15.52], [-5.561, 8.529, 15.522], [-8.278, 5.87, 15.503], [-11.059, 3.252, 15.472], [-1.522, 1.602, 14.084], [-2.431, 5.37, 14.06], [-5.177, 2.655, 14.037], [-8.023, -0.01, 13.999], [-10.813, -2.663, 14.049], [-3.414, 9.094, 14.059], [-6.123, 6.383, 14.054], [-8.902, 3.754, 14.024], [-11.727, 1.131, 14.028], [-4.334, -1.094, 14.048], [-7.127, -3.788, 14.048], [-9.858, 7.458, 14.076], [-0.628, 11.783, 14.071], [-2.173, -0.514, 12.641], [-3.023, 3.227, 12.634], [-5.842, 0.53, 12.613], [-8.647, -2.166, 12.617], [-11.393, -4.817, 12.643], [-3.982, 6.954, 12.624], [-6.726, 4.26, 12.616], [-9.555, 1.626, 12.604], [-0.294, 5.916, 12.618], [-4.972, 10.66, 12.622], [-7.699, 7.954, 12.628], [-10.485, 5.342, 12.633], [-1.268, 9.663, 12.627], [0.0, 0.0, 9.88], [-0.925, 3.737, 9.88], [-3.699, 1.068, 9.88], [-6.473, -1.602, 9.88], [-9.247, -4.271, 9.88], [-1.849, 7.474, 9.88], [-4.624, 4.805, 9.88], [-7.398, 2.136, 9.88], [-10.172, -0.534, 9.88], [-2.774, 11.212, 9.88], [-5.548, 8.542, 9.88], [-8.322, 5.873, 9.88], [-11.097, 3.203, 9.88], [-1.541, 1.602, 8.465], [-2.466, 5.339, 8.465], [-5.24, 2.669, 8.465], [-8.014, 0.0, 8.465], [-10.788, -2.669, 8.465], [-3.391, 9.076, 8.465], [-6.165, 6.407, 8.465], [-8.939, 3.737, 8.465], [-11.713, 1.068, 8.465], [-4.315, -1.068, 8.465], [-7.09, -3.737, 8.465], [-9.864, 7.474, 8.465], [-0.616, 11.746, 8.465], [-2.158, -0.534, 7.0], [-3.082, 3.203, 7.0], [-5.857, 0.534, 7.0], [-8.631, -2.136, 7.0], [-11.405, -4.805, 7.0], [-4.007, 6.941, 7.0], [-6.781, 4.271, 7.0], [-9.556, 1.602, 7.0], [-0.308, 5.873, 7.0], [-4.932, 10.678, 7.0], [-7.706, 8.008, 7.0], [-10.48, 5.339, 7.0], [-1.233, 9.61, 7.0]]}, "structure_after_dft": {"cell_A": [[0.0, 13.881, 0.0], [-12.021, -6.941, 0.0], [0.0, 0.0, 31.207]], "symbols": ["In", "In", "Se", "Se", "In", "In", "Se", "Se", "In", "In", "Se", "Se", "In", "In", "Se", "Se", "In", "In", "Se", "Se", "In", "In", "Se", "Se", "In", "In", "Se", "Se", "In", "In", "Se", "Se", "In", "In", "Se", "Se", "In", "In", "Se", "Se", "In", "In", "Se", "Se", "In", "In", "Se", "Se", "Te", "Te", "Te", "Te", "Te", "Te", "Te", "Te", "Te", "Te", "Te", "Te", "Te", "Rh", "Rh", "Rh", "Rh", "Rh", "Rh", "Rh", "Rh", "Rh", "Rh", "Rh", "Rh", "Rh", "Te", "Te", "Te", "Te", "Te", "Te", "Te", "Te", "Te", "Te", "Te", "Te", "Te", "Te", "Te", "Te", "Te", "Te", "Te", "Te", "Te", "Te", "Te", "Te", "Te", "Te", "Rh", "Rh", "Rh", "Rh", "Rh", "Rh", "Rh", "Rh", "Rh", "Rh", "Rh", "Rh", "Rh", "Te", "Te", "Te", "Te", "Te", "Te", "Te", "Te", "Te", "Te", "Te", "Te", "Te"], "positions_A": [[-21.805, 3.552, 22.953], [-21.795, 3.535, 20.168], [-21.809, 5.868, 24.227], [-21.785, 5.861, 18.922], [-17.79, 3.566, 22.931], [-17.781, 3.563, 20.142], [-17.782, 5.872, 24.223], [-17.781, 5.905, 18.904], [-19.797, 7.035, 22.976], [-19.791, 7.034, 20.197], [-19.803, 9.361, 24.226], [-19.822, 9.355, 18.931], [-21.818, 10.513, 22.963], [-21.836, 10.514, 20.18], [-21.806, 12.831, 24.226], [-21.829, 12.812, 18.873], [-15.782, 7.044, 22.952], [-15.774, 7.058, 20.166], [-15.794, 9.358, 24.223], [-15.798, 9.37, 18.879], [-17.797, 10.514, 22.948], [-17.796, 10.529, 20.162], [-17.798, 12.835, 24.204], [-17.817, 12.826, 18.852], [-19.809, 13.978, 22.93], [-19.813, 13.974, 20.14], [-19.789, 16.287, 24.213], [-19.787, 16.292, 18.866], [-11.792, 7.038, 22.946], [-11.797, 7.036, 20.158], [-11.791, 9.346, 24.23], [-11.775, 9.34, 18.864], [-13.786, 10.5, 22.939], [-13.777, 10.502, 20.151], [-13.806, 12.816, 24.21], [-13.784, 12.801, 18.857], [-15.795, 13.975, 22.91], [-15.795, 13.975, 20.116], [-15.791, 16.281, 24.2], [-15.787, 16.292, 18.842], [-11.792, 13.966, 22.952], [-11.797, 13.954, 20.167], [-11.801, 16.284, 24.22], [-11.798, 16.266, 18.894], [-13.793, 17.451, 22.932], [-13.804, 17.453, 20.142], [-13.787, 19.754, 24.226], [-13.793, 19.77, 18.862], [0.013, 0.007, 15.458], [-0.952, 3.756, 15.449], [-3.692, 1.013, 15.425], [-6.514, -1.65, 15.377], [-9.289, -4.27, 15.431], [-1.862, 7.523, 15.432], [-4.58, 4.79, 15.428], [-7.362, 2.121, 15.346], [-10.207, -0.498, 15.362], [-2.786, 11.197, 15.447], [-5.563, 8.523, 15.451], [-8.267, 5.877, 15.43], [-11.07, 3.25, 15.393], [-1.532, 1.606, 14.006], [-2.442, 5.376, 13.976], [-5.174, 2.658, 13.967], [-8.025, -0.017, 13.947], [-10.823, -2.674, 13.981], [-3.428, 9.089, 13.976], [-6.12, 6.393, 13.973], [-8.909, 3.764, 13.963], [-11.745, 1.124, 13.96], [-4.327, -1.105, 13.975], [-7.125, -3.803, 13.971], [-9.853, 7.453, 13.997], [-0.643, 11.776, 13.992], [-2.181, -0.512, 12.576], [-3.027, 3.232, 12.566], [-5.846, 0.526, 12.567], [-8.652, -2.173, 12.569], [-11.395, -4.826, 12.584], [-3.985, 6.953, 12.544], [-6.732, 4.256, 12.563], [-9.562, 1.623, 12.566], [-0.294, 5.91, 12.558], [-4.983, 10.659, 12.552], [-7.703, 7.943, 12.554], [-10.498, 5.334, 12.574], [-1.28, 9.656, 12.561], [0.0, 0.0, 9.88], [-0.925, 3.737, 9.88], [-3.699, 1.068, 9.88], [-6.473, -1.602, 9.88], [-9.247, -4.271, 9.88], [-1.849, 7.474, 9.88], [-4.624, 4.805, 9.88], [-7.398, 2.136, 9.88], [-10.172, -0.534, 9.88], [-2.774, 11.212, 9.88], [-5.548, 8.542, 9.88], [-8.322, 5.873, 9.88], [-11.097, 3.203, 9.88], [-1.541, 1.602, 8.482], [-2.466, 5.339, 8.482], [-5.24, 2.669, 8.482], [-8.014, 0.0, 8.482], [-10.788, -2.669, 8.482], [-3.391, 9.076, 8.482], [-6.165, 6.407, 8.482], [-8.939, 3.737, 8.482], [-11.713, 1.068, 8.482], [-4.315, -1.068, 8.482], [-7.09, -3.737, 8.482], [-9.864, 7.474, 8.482], [-0.616, 11.746, 8.482], [-2.158, -0.534, 7.019], [-3.082, 3.203, 7.019], [-5.857, 0.534, 7.019], [-8.631, -2.136, 7.019], [-11.405, -4.805, 7.019], [-4.007, 6.941, 7.019], [-6.781, 4.271, 7.019], [-9.556, 1.602, 7.019], [-0.308, 5.873, 7.019], [-4.932, 10.678, 7.019], [-7.706, 8.008, 7.019], [-10.48, 5.339, 7.019], [-1.233, 9.61, 7.019]]}}], "notes_on_the_results": {"notes": ["in the second cell, the contact's top layer has distorted, by up to 0.08 Å, as in a charge density wave that fits this cell or by the sheet's pull, while the slab's bottom was held flat, so the barriers and the step in the vacuum level include any change that this makes in the contact"]}, "run_times": ["starting structure from the learned potential PET-MAD, 2 runs (10 to 126 atoms): 21 to 40 s each on 16 vCPUs (AMD EPYC).", "r²SCAN+rVV10 relaxation in our DFT code (10 atoms): 33 s on 16 vCPUs (AMD EPYC).", "r²SCAN+rVV10 single point in our DFT code (10 atoms): 25 s on 16 vCPUs (AMD EPYC).", "r²SCAN+rVV10 single points on the whole and its two parts in our DFT code (10 atoms): 40 s on 16 vCPUs (AMD EPYC).", "r²SCAN+rVV10 relaxation in our DFT code (126 atoms): 1,061 s on 60 vCPUs (AMD EPYC).", "r²SCAN+rVV10 single point in our DFT code (126 atoms): 380 s on 60 vCPUs (Intel Xeon).", "r²SCAN+rVV10 single points on the whole and its two parts in our DFT code (126 atoms): 190 s on 60 vCPUs (AMD EPYC)."]}